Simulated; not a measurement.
{"formula": "Ag2F5", "space_group": "P-1", "property": "magnetic ground state among collinear orders", "method": {"name": "r²SCAN", "program": "dft", "known_error": "On insulators without a U in our tests, it told rightly whether a magnet has a net moment or is an antiferromagnet in 124 of 135, missed measured ordered moments by 0.4 μB on average, and gave an order to 9 of 22 that really have none. Its competing phases and elements may have used one too. Put on one zero, their energies agreed within 0.13 meV per atom in nine of ten, but about one magnetic run in fifty ended in another state."}, "notes": ["The moments are spins alone, and a site's is that within a sphere whose radius is about 0.4 of its atom's shortest bond.", "A label such as Ag2 counts that element's sites, in the structure's order."], "caution": "Some of these results are doubtful; see the notes after them.", "values": {"magnetic_order": "ferrimagnetic", "kind_of_order_is_decided_in_this_method": true, "net_moment_μB_per_formula_unit": 0.0, "site_moments_μB": {"Ag2": 0.41, "Ag3": 0.42, "Ag6": -0.42, "F2": 0.06, "F8": 0.05}, "list_of_orders": [{"order": "the ground state's order (spins opposed in all of the Ag3–Ag6 pairs at 3.84 Å, all of the Ag2–Ag6 pairs at 3.93 Å, all at 4.26 Å and all of the Ag3–Ag6 pairs at 5.95 Å)", "energy_meV_per_magnetic_atom": -15.5}, {"order": "spins opposed in all of the Ag3–Ag6 pairs at 3.84 Å, all of the Ag2–Ag6 pairs at 3.93 Å, none at 4.26 Å and all of the Ag3–Ag6 pairs at 5.95 Å", "energy_meV_per_magnetic_atom": -14.5}, {"order": "spins opposed in all of the Ag3–Ag6 pairs at 3.84 Å, all of the Ag2–Ag6 pairs at 3.93 Å, none at 4.26 Å and none of the Ag3–Ag6 pairs at 5.95 Å", "energy_meV_per_magnetic_atom": -12.5}, {"order": "no moments", "energy_meV_per_magnetic_atom": 0}]}, "structure": {"cell": {"a": 4.923, "b": 7.373, "c": 11.178, "alpha": 88.72, "beta": 90.75, "gamma": 105.72}, "sites": [["Ag", "1a", 0, 0, 0], ["Ag", "1b", 0, 0, 0.5], ["Ag", "1c", 0, 0.5, 0], ["Ag", "1g", 0, 0.5, 0.5], ["Ag", "2i", 0.455, 0.2876, 0.2672], ["Ag", "2i", 0.4561, 0.7786, 0.2517], ["F", "2i", 0.0151, 0.6594, 0.6355], ["F", "2i", 0.069, 0.7766, 0.9234], ["F", "2i", 0.1164, 0.6256, 0.1599], ["F", "2i", 0.1639, 0.7304, 0.4079], ["F", "2i", 0.2103, 0.0551, 0.6595], ["F", "2i", 0.3092, 0.1677, 0.9133], ["F", "2i", 0.3439, 0.0497, 0.1845], ["F", "2i", 0.3878, 0.1457, 0.4191], ["F", "2i", 0.4414, 0.4749, 0.6483], ["F", "2i", 0.47, 0.5724, 0.8803]], "relaxed_in": "r²SCAN", "starting_structure": "a measured one from the Crystallography Open Database"}, "ground_state": {"method": "r²SCAN", "program": "dft", "energy_above_hull_meV_per_atom": 0}, "notes_on_the_results": {"notes": ["By their coarse meshes of k-points, the list's energies can be several meV off.", "Its opposed Ag moments are equal, as in an antiferromagnet, and it counts as ferrimagnetic only because no symmetry relates their sites. Spins are opposed in all of the Ag3–Ag6 pairs at 3.84 Å and in all of the Ag2–Ag6 pairs at 3.90 Å. The pairs that F bridges at over 140° are Ag–F–Ag at 3.84 Å (142°) and 3.90 Å (146°), all opposed.", "No state is clearly lower than this one, of those found from 18 collinear starts. The list's distances and energies, per magnetic atom, are from rougher runs with fewer k-points, on the structure relaxed from parallel spins. With the two compared states relaxed and with the full k-points, this state lies 38 meV per magnetic atom below the state without moments. In the list, the states at −15.5, −12.5 and 0 are metals. The atoms that count as magnetic here are half of the Ag.", "This order ends lower than in the list, after a relaxation that strains the crystal by up to 1.1% and shifts atoms by up to 0.15 Å.", "Without a U, the gap in r²SCAN of a compound with moments on an open d shell can be several times too narrow."]}}